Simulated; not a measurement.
{"formula": "CuInCrS4", "space_group": "Imma", "property": "relaxed structure and formation energy", "method": {"name": "r²SCAN", "program": "dft", "known_error": "On magnetic metals in our tests, it missed measured formation enthalpies by 0.08 eV per atom and volumes by 2% on average. Its competing phases and elements may have used any of our builds. Put on one zero, their energies agreed within 0.13 meV per atom in nine of ten, but about one magnetic run in fifty ended in another state."}, "notes": ["A learned potential took the relaxation's first steps, and DFT finished it. No distortion of lower symmetry was looked for, except any that an order of spins or orbitals brings, so the crystal may be unstable against one.", "The hull is built from a list of measured and predicted phases of these elements, in the same method. Most of those were relaxed by a learned potential and then loosely by DFT, which in a few left the potential's cell as it was.", "In our tests the cohesive energies of 22 transition metals missed by 0.4 eV per atom on average, and a compound carries its elements' errors in proportion.", "The states at the Fermi level are averaged over about 0.1 eV.", "A label such as S1 counts that element's sites, in the structure's order.", "Our list of phases has no other structure of this formula, so none was compared.", "Without a U, r²SCAN can turn an insulating sulfide or selenide with moments into a metal, as r²SCAN did GaV₄S₈ in our tests, though most such metals had no gap in HSE06 either.", "r²SCAN can give a metal moments that are too large, or that the real one lacks, and can choose the wrong order."], "values": {"formation_energy_eV_per_atom": -0.698, "energy_above_hull_meV_per_atom": 69, "cohesive_energy_eV_per_atom": 3.78, "band_gap_eV": 0.0, "states_at_fermi_level_per_eV_per_atom": 0.45, "unenhanced_sommerfeld_coefficient_mJ_per_K2_per_mol_of_atoms": 1.06, "density_g_per_cm3": 4.48, "volume_Å3_per_atom": 18.98, "magnetic_order": "ferrimagnetic", "kind_of_order_is_decided_in_this_method": true, "net_moment_μB_per_formula_unit": 2.02, "dimensions_of_bonding": 3, "is_polar": false, "nearest_neighbours_Å": {"Cu–S": 2.27, "Cr–S": 2.41, "In–S": 2.58}, "neighbours": {"Cu": "4 S (2 at 2.27 and 2 at 2.33 Å) [CuS₄ tetrahedron, angles 100 to 116°]", "In": "6 S (4 at 2.58 and 2 at 2.60 Å) [InS₆ octahedron, angles 84 to 96°]", "Cr": "6 S (2 at 2.41 and 4 at 2.44 Å) [CrS₆ octahedron, angles 86 to 94°]", "S1": "1 Cu at 2.33 Å, 2 Cr at 2.44 Å and 1 In at 2.60 Å", "S2": "1 Cu at 2.27 Å, 1 Cr at 2.41 Å and 2 In at 2.58 Å"}, "shortest_distances_of_other_pairs_Å": {"Cr–Cr": 3.55, "In–Cr": 3.61, "In–In": 3.64}, "lowest_mixture_of_other_formulas": [{"formula": "CuCr2S4", "space_group": "Fd-3m", "share_of_atoms": 0.5, "formation_energy_eV_per_atom": -0.89, "structure_is_from": "the Materials Project"}, {"formula": "CuIn5S8", "space_group": "F-43m", "share_of_atoms": 0.333, "formation_energy_eV_per_atom": -0.738, "structure_is_from": "the Materials Project"}, {"formula": "Cu2InS3", "space_group": "Fdd2", "share_of_atoms": 0.143, "formation_energy_eV_per_atom": -0.535, "structure_is_from": "Alexandria"}, {"formula": "S", "share_of_atoms": 0.024}], "energy_above_that_mixture_meV_per_atom": 69}, "structure": {"cell": {"a": 7.102, "b": 7.281, "c": 10.278}, "sites": [["Cu", "4e", 0, 0.25, 0.6267], ["In", "4a", 0, 0, 0], ["Cr", "4c", 0.25, 0.25, 0.25], ["S", "8h", 0, 0.0207, 0.2524], ["S", "8i", 0.2444, 0.25, 0.484]], "relaxed_in": "r²SCAN", "before_relaxation": {"source": "a calculated one from the Alexandria database", "space_group": "Imma", "cell": {"a": 7.125, "b": 7.289, "c": 10.352}, "sites": [["Cu", "4e", 0, 0.25, 0.6254], ["In", "4a", 0, 0, 0], ["Cr", "4c", 0.25, 0.25, 0.25], ["S", "8h", 0, 0.0223, 0.254], ["S", "8i", 0.2436, 0.25, 0.4808]]}}, "notes_on_the_results": {"notes": ["Through its 4 S, Cu shares corners with 6 In and 6 Cr. Through its 6 S, In shares edges with 2 In and 4 Cr, and corners with 6 Cu. Through its 6 S, Cr shares edges with 4 In and 2 Cr, and corners with 6 Cu.", "The formation energy is relative to fcc Cu, tetragonal In, antiferromagnetic bcc Cr and orthorhombic S₈."]}, "run_times": {"relaxation_and_ground_state": ["The learned potential PET-OMat, first guess at the structure, which DFT may not use (14 atoms): 7 s on 4 vCPUs (AMD EPYC).", "r²SCAN single point, 4 runs (14 atoms): from 12 s (5×5×5 k-mesh, light settings) to 25 s (128 k-points, spin-polarised, light settings) on 4 vCPUs (AMD EPYC), summing to 73 s.", "r²SCAN single point, 13 runs (spin-polarised): from 8 s (14 atoms, 5×5×5 k-mesh, light settings) to 62 s (56 atoms, 96 k-points) on 16 vCPUs (AMD EPYC), summing to 6.2 min.", "r²SCAN relaxation, 3 runs (spin-polarised): from 18 s (14 atoms, 144 k-points, 5 steps) to 59 s (56 atoms, 36 k-points, 4 steps) on 16 vCPUs (AMD EPYC), summing to 1.7 min.", "r²SCAN single point with band energies, 2 runs (14 atoms, 384 k-points, spin-polarised): 19 s (bands at 4 k-points) and 36 s (bands at 176 k-points) on 16 vCPUs (AMD EPYC).", "Together these used 2.5 vCPU-hours."]}}